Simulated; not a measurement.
{"formula": "Ga2TeSe2", "space_group": "I4_1md", "property": "vacancy", "of": {"defect": "Se vacancy", "charge": 0}, "method": {"name": "r²SCAN+rVV10 supercell, relaxed in a fixed cell", "program": "dft", "known_error": "In 25 pure metals the vacancy's energy was 0.3 eV from the measured one on average and up to 1.1 eV off, and five vacancies other than O's in compounds with a gap were 0.2 to 1.1 eV too low; no alloy or metallic compound was checked, and of magnetic compounds only two oxides, whose O vacancies were 0.3 and 0.9 eV too high."}, "notes": ["It is in a supercell of 60 atoms that repeats every 12.7 Å.", "In the compound the chemical potential of Se is at most its element's, and wherever it is lower, the vacancy costs less by as much.", "Only the neutral defect was calculated, though in a crystal with a gap a charged one may cost less.", "The values leave out spin–orbit coupling.", "The remaining notes are on the crystal's structure and ground state.", "The gap in r²SCAN+rVV10 is typically 20 to 30% too narrow, by our tests.", "With spin–orbit coupling a gap in r²SCAN+rVV10 is usually too narrow, so it needn't be nearer the real one than the gap without."], "values": {"formation_energy_with_its_atom_put_in_its_element_eV": 2.43, "the_same_with_no_atom_moved_eV": 3.4, "element_as": "trigonal Se (space group P3_121)", "change_of_net_moment_muB": 0.0}, "structure": {"cell": {"a": 7.279, "c": 10.672}, "sites": [["Ga", "8b", 0, 0.2252, 0], ["Te", "4a", 0, 0, 0.5994], ["Se", "8b", 0, 0.2497, 0.2256]], "relaxed_in": "r²SCAN+rVV10", "starting_structure": "a calculated one from the Materials Project"}, "ground_state": {"method": "r²SCAN+rVV10", "program": "dft", "energy_above_hull_meV_per_atom": 0, "magnetic_order": "none"}, "notes_on_the_results": {"notes": ["Relaxing moves the nearest atoms: 3 Ga by between 0.50 Å inwards and 0.78 Å outwards. The distances that shorten by 0.4 Å or more, to under 3.6 Å, are 1 Ga–Ga from 3.72 to 2.58 Å, 1 Ga–Te from 4.29 to 3.46 Å and 1 Ga–Ga from 3.72 to 3.31 Å.", "The crystal's gap in r²SCAN+rVV10 is 2.02 eV, and the vacancy leaves no level deep in it, and no free electrons or holes. Its filled levels lie in the valence band or near it, so any electrons that it frees lie that low, which doesn't rule out a deep donor.", "A learned potential (PET-OMat) gave DFT its first guess. It also pushed the atoms around this vacancy to look for other minima, and the lowest that it reached in that way led DFT to a higher form. From the undistorted crystal, DFT reached the same energy. Also relaxed: the same site from a pushed guess, 0.05 eV higher (its largest move is Ga's 0.76 Å and its shortest new contact is Ga–Ga at 2.60 Å)."]}, "run_times": {"this_property": ["The learned potential PET-OMat, relaxations of a supercell with a vacancy (59 atoms, 1 defect position): 65 s on 16 vCPUs (AMD EPYC).", "r²SCAN+rVV10 relaxation in a fixed cell, 3 runs (8 k-points): from 57 s (60 atoms, 5 steps) to 1.7 min (59 atoms, 8 steps) on 16 vCPUs (AMD EPYC), summing to 4.3 min.", "r²SCAN+rVV10 single point, 6 runs (59 atoms): from 70 s to 79 s (both of those: 8 k-points, spin-polarised) on 16 vCPUs (AMD EPYC), summing to 7.5 min.", "r²SCAN+rVV10 single point, 3 runs: from 21 s (10 atoms, 48 k-points) to 2.7 min (59 atoms, 8 k-points, spin-polarised) on 4 vCPUs, summing to 3.6 min.", "r²SCAN+rVV10 single point, 2 runs (59 atoms, 8 k-points): 4 s and 6 s (spin-polarised) on one H100 GPU.", "r²SCAN+rVV10 relaxation in a fixed cell (59 atoms, 8 k-points, 14 steps): 8 s on one H100 GPU.", "Together these used 3.7 vCPU-hours and 18 s of an H100.", "Its runs, timed or not, include those on the perfect crystal, but not any shared ones behind its element's energy."]}}